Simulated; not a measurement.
{"material": "amorphous SiO₂/largely crystalline HfO₂ with an oxide layer of Te", "family": "dipole layers between amorphous silica and largely crystalline hafnia", "design": {"dopant": "Te", "codopant": null, "share": 50}, "added_cations_1e14_per_cm2": {"Te": 7.26}, "method": "Learned potentials made this structure. NEP89 quenched the two films, and PET-MAD relaxed them, and then, with every mass set to 25 u, melted the middle of the stack at 5000 K, held it at 3200 K for 4.5 ps, cooled it to 1400 K in 9 ps and then to 100 K, and relaxed it. r²SCAN at 500 eV (PAW, Γ point, dipole correction) then relaxed it for up to 12 steps, towards 0.12 eV/Å. Atoms tagged 0 stayed where the potentials put them, and those tagged 2 moved as one body. The undoped stacks' and crystalline oxides' values were calculated beforehand in the DFT code, with the same PAW files. A threshold shift is the vacuum step of a blank, which is the same stack with a layer of HfO₂, less this stack's.", "check_against_measurements": "This method missed its check: for six elements, differences between mean shifts were 0.32 V off, where 0.25 was allowed and predicting no change gives 0.44. That supports a large change's direction, and not its size. The other quantities are unchecked. No measured shift was compared for Te.", "limits": "There is no silicon channel, gate metal or fixed charge, and the layer was put at the interface by hand. The potentials have no explicit long-range electrostatics. PET-MAD's energies favour large dipoles more than r²SCAN's do, so it probably exaggerates differences between layers. The slab's free faces can set its gap. The melt's height is fixed by an assumed volume for each oxide, which the added thickness mostly repeats.", "note": "This is one small glass. Its step scatters from glass to glass by 0.6 to 1.2 V, depending on the layer, so only the mean of many is a prediction. A state's shares are as the DFT code divides it among the atoms, and another division would give other shares.", "zero_of_the_shifts": "The blank only adds HfO₂ to HfO₂, which should shift nothing, yet its vacuum step lies 0.26 ± 0.05 V from that of the stack with no layer, for an unknown cause. So the zero of these shifts is unsure by about that much, and those from the blank were mostly more negative than the measured ones.", "threshold_shift_of_all_cells_V": {"mean": -0.907, "standard_error": 0.072, "cells": 128, "mean_from_the_stack_with_no_layer": -0.642}, "r2SCAN": {"vacuum_step_hafnia_less_silica_eV": -1.685, "slab_gap_eV": 3.459, "highest_filled_state_shares": {"O": 0.83, "Si": 0.04, "Hf": 0.0, "Te": 0.13}, "lowest_empty_state_shares": {"O": 0.46, "Si": 0.02, "Hf": 0.07, "Te": 0.46}, "threshold_shift_V": 0.346, "largest_force_left_eV_per_angstrom": 0.069, "dopants": {"Te": {"effective_coordination_number": 3.39, "oxygen_bond_angstrom": 1.947, "share_of_its_oxygens_on_Si": 0.38, "share_of_its_oxygens_on_Hf": 0.46}}, "Si_O_Si_bridges": 42, "oxygens_on_one_Si": 12, "O_O_bonds": 0}, "structure_from_the_learned_potentials": {"cell_angstrom": [10.5, 10.5, 30.0], "elements": "O Si O O O O Si O O O Si O O O Si O O Si O Si O Si O O O Si O Si Si O Si Si O O O O Si O O O O O Si O O O O O Si Si Si Si O O O O O O O O Si O O Si Si Si O O Si O Si O Hf O O O Hf Hf Hf O O O Hf Hf O O O Hf Hf O O Hf O O O O Hf O O Hf Hf Hf O O O O O O Hf O Hf O O O O O Hf O Hf Hf O Hf O Hf O O O O O O Hf O Hf O O O O O Hf Hf O O O O O O Te Te Te O O Te Te O O O O O O Te O O Te O O Te O O", "tags": "101011110110010110111010100010111101110000100001001010100100000101101100222222211122122112121111122112221122211121212121212121212211221212111211111111111111111111111111", "positions_angstrom": [[8.794, 0.202, 10.584], [9.276, 6.598, 8.826], [1.082, 0.051, 10.382], [2.996, 5.014, 5.109], [5.307, 1.666, 12.577], [9.743, 7.703, 12.53], [7.816, 4.163, 13.695], [8.694, 2.796, 13.516], [1.563, 6.036, 6.84], [8.732, 6.425, 10.39], [10.255, 0.748, 11.066], [9.256, 2.443, 7.393], [2.486, 1.594, 8.833], [6.15, 0.115, 10.655], [8.118, 1.306, 7.282], [10.205, 0.71, 12.682], [6.134, 8.407, 14.81], [5.619, 5.34, 8.38], [4.651, 6.933, 13.266], [2.647, 0.303, 9.853], [7.501, 4.406, 15.271], [3.418, 9.474, 7.363], [4.442, 0.128, 15.484], [8.483, 7.932, 8.308], [1.004, 4.077, 13.684], [4.455, 5.193, 5.812], [5.246, 6.572, 5.45], [1.819, 4.564, 6.176], [1.746, 4.238, 12.256], [4.248, 5.209, 7.47], [0.661, 3.445, 15.147], [0.758, 3.405, 10.272], [7.235, 2.538, 10.894], [5.135, 9.397, 12.65], [0.328, 7.123, 8.772], [5.53, 5.096, 9.977], [9.529, 1.445, 13.96], [2.073, 2.972, 11.231], [0.644, 3.569, 8.681], [4.739, 2.2, 7.526], [10.146, 8.079, 6.398], [4.772, 8.794, 6.787], [8.513, 6.739, 11.989], [6.522, 4.073, 7.861], [7.016, 1.912, 6.248], [3.622, 9.763, 8.966], [6.17, 6.789, 7.908], [3.526, 0.424, 11.192], [5.922, 2.996, 6.77], [5.887, 7.631, 6.534], [7.418, 1.011, 10.252], [8.675, 8.676, 6.882], [10.146, 2.304, 10.612], [8.685, 10.321, 6.931], [0.649, 4.816, 11.152], [0.257, 4.085, 6.073], [2.465, 3.141, 6.698], [8.577, 5.392, 12.926], [2.119, 8.528, 7.216], [7.323, 1.287, 8.697], [10.026, 3.853, 7.527], [3.101, 0.407, 6.63], [5.366, 3.873, 5.51], [3.255, 6.241, 13.608], [0.922, 7.451, 7.279], [5.017, 0.264, 11.813], [4.657, 2.108, 17.514], [9.201, 5.213, 7.927], [5.829, 8.06, 13.237], [0.664, 9.17, 14.719], [3.167, 1.871, 7.378], [7.318, 8.254, 6.044], [9.784, 2.408, 23.361], [8.429, 9.412, 24.822], [3.178, 5.908, 24.832], [8.428, 5.907, 24.823], [9.796, 5.907, 23.355], [7.127, 4.155, 24.461], [9.796, 9.409, 23.353], [1.167, 5.988, 17.194], [9.71, 4.039, 19.112], [7.002, 0.64, 19.05], [1.882, 7.657, 24.462], [7.134, 7.658, 24.453], [7.09, 5.862, 20.805], [8.37, 0.672, 22.872], [5.979, 2.41, 24.89], [0.469, 2.418, 19.561], [8.407, 7.736, 20.791], [3.12, 4.15, 22.881], [4.283, 5.901, 21.215], [1.874, 0.66, 24.469], [8.652, 2.142, 17.174], [1.7, 9.58, 20.56], [1.956, 7.155, 13.237], [6.205, 6.128, 17.41], [5.655, 9.42, 19.513], [0.726, 2.408, 24.891], [5.649, 4.156, 23.077], [8.384, 4.173, 17.068], [3.001, 4.192, 20.748], [4.544, 5.908, 23.359], [0.4, 4.155, 23.079], [5.988, 5.913, 24.881], [1.771, 5.881, 20.862], [1.759, 4.138, 19.015], [3.133, 7.66, 22.877], [5.648, 0.662, 23.077], [4.532, 2.409, 23.368], [4.311, 2.466, 21.181], [5.641, 2.374, 19.463], [7.082, 2.412, 20.923], [5.99, 9.406, 24.883], [3.407, 9.731, 17.637], [5.659, 7.66, 23.065], [9.452, 9.419, 21.323], [7.127, 0.661, 24.46], [9.584, 2.439, 21.165], [4.544, 9.41, 23.361], [3.0, 0.729, 20.765], [3.17, 2.411, 24.85], [3.056, 7.603, 20.723], [8.371, 4.149, 22.873], [8.257, 4.113, 20.66], [0.737, 5.912, 24.886], [2.076, 1.235, 18.818], [3.178, 9.411, 24.833], [9.591, 5.906, 21.049], [0.4, 0.662, 23.078], [3.119, 0.672, 22.882], [5.702, 5.837, 19.401], [8.896, 6.073, 17.769], [1.876, 4.155, 24.468], [8.421, 2.41, 24.841], [4.513, 4.204, 19.329], [0.411, 7.659, 23.068], [3.158, 4.948, 12.606], [8.384, 7.66, 22.868], [8.305, 0.602, 20.713], [0.45, 5.929, 19.284], [4.19, 9.356, 21.22], [0.736, 9.405, 24.884], [7.257, 7.839, 19.045], [9.944, 7.904, 19.368], [4.607, 7.59, 19.365], [2.052, 3.474, 16.056], [2.726, 5.047, 16.932], [4.535, 8.834, 16.054], [5.557, 3.345, 11.41], [0.282, 1.901, 14.91], [8.555, 0.477, 14.806], [3.205, 1.044, 16.975], [0.273, 7.509, 14.189], [10.004, 0.576, 19.447], [4.576, 0.618, 19.568], [6.336, 4.157, 12.927], [8.797, 9.628, 17.27], [1.838, 7.589, 19.07], [1.769, 2.449, 21.059], [7.606, 7.455, 17.179], [7.102, 7.513, 12.379], [7.056, 3.972, 18.858], [7.766, 0.536, 16.62], [5.918, 9.022, 17.357], [7.002, 9.384, 20.976], [0.698, 9.326, 18.914], [10.054, 4.227, 15.962], [3.159, 5.854, 15.19]]}, "structure_after_r2SCAN": {"cell_angstrom": [10.5, 10.5, 30.0], "elements": "O Si O O O O Si O O O Si O O O Si O O Si O Si O Si O O O Si O Si Si O Si Si O O O O Si O O O O O Si O O O O O Si Si Si Si O O O O O O O O Si O O Si Si Si O O Si O Si O Hf O O O Hf Hf Hf O O O Hf Hf O O O Hf Hf O O Hf O O O O Hf O O Hf Hf Hf O O O O O O Hf O Hf O O O O O Hf O Hf Hf O Hf O Hf O O O O O O Hf O Hf O O O O O Hf Hf O O O O O O Te Te Te O O Te Te O O O O O O Te O O Te O O Te O O", "tags": "101011110110010110111010100010111101110000100001001010100100000101101100222222211122122112121111122112221122211121212121212121212211221212111211111111111111111111111111", "positions_angstrom": [[8.842, 0.225, 10.58], [9.276, 6.598, 8.826], [1.116, 0.009, 10.329], [2.996, 5.014, 5.109], [5.356, 1.733, 12.558], [9.975, 7.746, 12.406], [7.996, 4.223, 13.572], [8.942, 2.91, 13.351], [1.563, 6.036, 6.84], [8.783, 6.406, 10.372], [10.325, 0.738, 11.025], [9.256, 2.443, 7.393], [2.486, 1.594, 8.833], [6.178, 0.174, 10.644], [8.118, 1.306, 7.282], [10.379, 0.706, 12.631], [6.382, 8.489, 14.643], [5.619, 5.34, 8.38], [4.942, 6.971, 13.048], [2.674, 0.306, 9.843], [7.698, 4.412, 15.152], [3.418, 9.474, 7.363], [4.772, 0.233, 15.223], [8.483, 7.932, 8.308], [1.31, 4.221, 13.531], [4.455, 5.193, 5.812], [5.246, 6.572, 5.45], [1.819, 4.564, 6.176], [1.926, 4.379, 12.06], [4.248, 5.209, 7.47], [0.949, 3.582, 14.968], [0.805, 3.426, 10.25], [7.319, 2.564, 10.868], [5.19, 9.459, 12.606], [0.328, 7.123, 8.772], [5.575, 5.116, 9.976], [9.763, 1.567, 13.849], [2.2, 3.064, 11.107], [0.644, 3.569, 8.681], [4.739, 2.2, 7.526], [10.146, 8.079, 6.398], [4.772, 8.794, 6.787], [8.684, 6.837, 11.934], [6.522, 4.073, 7.861], [7.016, 1.912, 6.248], [3.622, 9.763, 8.966], [6.17, 6.789, 7.908], [3.552, 0.48, 11.178], [5.922, 2.996, 6.77], [5.887, 7.631, 6.534], [7.469, 1.034, 10.249], [8.675, 8.676, 6.882], [10.235, 2.305, 10.622], [8.685, 10.321, 6.931], [0.706, 4.873, 11.064], [0.257, 4.085, 6.073], [2.465, 3.141, 6.698], [8.71, 5.53, 12.912], [2.119, 8.528, 7.216], [7.323, 1.287, 8.697], [10.026, 3.853, 7.527], [3.101, 0.407, 6.63], [5.366, 3.873, 5.51], [3.484, 6.409, 13.341], [0.922, 7.451, 7.279], [5.046, 0.339, 11.796], [5.044, 2.315, 17.198], [9.201, 5.213, 7.927], [6.031, 8.166, 13.079], [0.66, 9.089, 14.755], [3.167, 1.871, 7.378], [7.318, 8.254, 6.044], [10.184, 2.658, 23.014], [8.83, 9.662, 24.474], [3.579, 6.157, 24.484], [8.829, 6.157, 24.475], [10.197, 6.156, 23.007], [7.528, 4.405, 24.113], [10.197, 9.659, 23.005], [1.509, 6.181, 16.873], [10.089, 4.291, 18.802], [7.401, 0.888, 18.745], [2.282, 7.907, 24.114], [7.534, 7.908, 24.105], [7.475, 6.105, 20.494], [8.771, 0.922, 22.524], [6.38, 2.66, 24.542], [0.857, 2.664, 19.215], [8.814, 7.984, 20.454], [3.521, 4.4, 22.533], [4.669, 6.147, 20.871], [2.275, 0.91, 24.121], [9.041, 2.353, 17.021], [2.094, 9.815, 20.18], [2.261, 7.461, 13.093], [6.599, 6.404, 17.084], [6.038, 9.647, 19.23], [1.127, 2.658, 24.543], [6.05, 4.405, 22.729], [8.715, 4.374, 16.856], [3.379, 4.45, 20.411], [4.945, 6.158, 23.011], [0.801, 4.405, 22.731], [6.389, 6.163, 24.534], [2.148, 6.136, 20.5], [2.144, 4.382, 18.669], [3.534, 7.91, 22.529], [6.049, 0.912, 22.729], [4.933, 2.659, 23.02], [4.692, 2.729, 20.841], [6.006, 2.637, 19.16], [7.472, 2.656, 20.593], [6.39, 9.656, 24.535], [3.774, 9.974, 17.415], [6.06, 7.909, 22.717], [9.866, 9.662, 20.979], [7.528, 0.91, 24.112], [9.979, 2.681, 20.824], [4.944, 9.659, 23.013], [3.379, 0.978, 20.418], [3.571, 2.661, 24.502], [3.426, 7.848, 20.367], [8.772, 4.399, 22.525], [8.643, 4.365, 20.354], [1.138, 6.161, 24.538], [2.489, 1.505, 18.488], [3.578, 9.661, 24.485], [9.978, 6.165, 20.712], [0.801, 0.912, 22.73], [3.52, 0.921, 22.534], [6.097, 6.086, 19.078], [9.267, 6.32, 17.506], [2.276, 4.405, 24.12], [8.821, 2.66, 24.493], [4.884, 4.457, 18.992], [0.812, 7.908, 22.72], [3.297, 5.191, 12.266], [8.784, 7.91, 22.52], [8.73, 0.846, 20.383], [0.804, 6.187, 18.917], [4.574, 9.591, 20.876], [1.137, 9.655, 24.536], [7.625, 8.048, 18.749], [10.344, 8.165, 19.018], [4.981, 7.828, 19.035], [2.324, 3.606, 15.895], [3.056, 5.203, 16.66], [4.853, 8.975, 15.88], [5.654, 3.383, 11.367], [0.55, 2.042, 14.744], [8.786, 0.646, 14.716], [3.604, 1.247, 16.656], [0.531, 7.467, 14.033], [10.434, 0.81, 19.128], [4.992, 0.869, 19.28], [6.521, 4.208, 12.812], [9.062, 9.858, 17.125], [2.224, 7.838, 18.693], [2.151, 2.698, 20.72], [8.014, 7.71, 16.882], [7.333, 7.716, 12.238], [7.41, 4.245, 18.581], [8.039, 0.797, 16.521], [6.28, 9.264, 17.093], [7.409, 9.635, 20.661], [1.1, 9.561, 18.535], [10.346, 4.428, 15.716], [3.406, 5.903, 14.882]]}, "run_times": ["melt and quench of 2 cells with the learned potential PET-MAD, 64 runs (168 atoms): 2,813 to 6,024 s each on 4 vCPUs (AMD EPYC, Intel Xeon).", "r²SCAN relaxation, 128 runs (168 atoms): 122 to 810 s each on 16 vCPUs (AMD EPYC, Intel Xeon).", "HSE06 single point, 4 runs (168 atoms): 427 to 714 s each on 16 vCPUs (AMD EPYC, Intel Xeon)."]}